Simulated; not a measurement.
{"material": "amorphous SiO₂/largely crystalline HfO₂ with an oxide layer of Tc", "family": "dipole layers between amorphous silica and largely crystalline hafnia", "design": {"dopant": "Tc", "codopant": null, "share": 50}, "added_cations_1e14_per_cm2": {"Tc": 7.26}, "method": "Learned potentials made this structure. NEP89 quenched the two films, and PET-MAD relaxed them, and then, with every mass set to 25 u, melted the middle of the stack at 5000 K, held it at 3200 K for 4.5 ps, cooled it to 1400 K in 9 ps and then to 100 K, and relaxed it. r²SCAN at 500 eV (PAW, Γ point, dipole correction) then relaxed it for up to 12 steps, towards 0.12 eV/Å. Atoms tagged 0 stayed where the potentials put them, and those tagged 2 moved as one body. The undoped stacks' and crystalline oxides' values were calculated beforehand in the DFT code, with the same PAW files. A threshold shift is the vacuum step of a blank, which is the same stack with a layer of HfO₂, less this stack's. In trials with Tc alone, no chain of bonds joined the silica to the hafnia in 8 of 11 cells. The shift of such a cell is that of two separate faces with the oxide between them, and not of a bonded gate stack.", "check_against_measurements": "This method missed its check: for six elements, differences between mean shifts were 0.32 V off, where 0.25 was allowed and predicting no change gives 0.44. That supports a large change's direction, and not its size. The other quantities are unchecked. No measured shift was compared for Tc.", "limits": "There is no silicon channel, gate metal or fixed charge, and the layer was put at the interface by hand. The potentials have no explicit long-range electrostatics. PET-MAD's energies favour large dipoles more than r²SCAN's do, so it probably exaggerates differences between layers. The slab's free faces can set its gap. The melt's height is fixed by an assumed volume for each oxide, which the added thickness mostly repeats.", "note": "This is one small glass. Its step scatters from glass to glass by 0.6 to 1.2 V, depending on the layer, so only the mean of many is a prediction. A state's shares are as the DFT code divides it among the atoms, and another division would give other shares.", "zero_of_the_shifts": "The blank only adds HfO₂ to HfO₂, which should shift nothing, yet its vacuum step lies 0.26 ± 0.05 V from that of the stack with no layer, for an unknown cause. So the zero of these shifts is unsure by about that much, and those from the blank were mostly more negative than the measured ones.", "r2SCAN": {"vacuum_step_hafnia_less_silica_eV": -1.759, "slab_gap_eV": 1.447, "highest_filled_state_shares": {"O": 0.95, "Si": 0.0, "Hf": 0.04, "Tc": 0.01}, "lowest_empty_state_shares": {"O": 0.48, "Si": 0.0, "Hf": 0.03, "Tc": 0.49}, "threshold_shift_V": 0.991, "largest_force_left_eV_per_angstrom": 0.54, "dopants": {"Tc": {"effective_coordination_number": 4.14, "oxygen_bond_angstrom": 1.733, "share_of_its_oxygens_on_Si": 0.0, "share_of_its_oxygens_on_Hf": 0.5}}, "Si_O_Si_bridges": 48, "oxygens_on_one_Si": 0, "O_O_bonds": 0}, "structure_from_the_learned_potentials": {"cell_angstrom": [10.5, 10.5, 33.0], "elements": "O Si Si O O Si Si O O Si O O O O O O Si Si O O O O O Si O O O O O Si O O Si Si Si O O O O O Si O Si O O Si O Si O O O O O O Si Si Si O Si O Si O O O O O Si Si Si O O O O O Hf O O O O O Hf O Hf O Hf O O O O Hf O O O O O Hf O Hf Hf O Hf O O Hf Hf O O O O Hf O O Hf O O Hf Hf O Hf Hf O Hf Hf O O O Hf O O O O Hf O Hf O O Hf Hf O O O O O O Tc O O O O Tc O O O O O Tc O O O O O O O Tc Tc O O O O O O Tc O O Tc O O O Tc O", "tags": "100010010110110111110011000011111010011100101100100110011100101100100111222212212121221211222221122221211212112212211212111111212112211222111111111111111111111111111111111111111111", "positions_angstrom": [[1.136, 3.621, 10.998], [0.858, 0.258, 6.858], [0.683, 7.931, 6.51], [0.767, 7.976, 8.14], [7.336, 2.623, 12.822], [5.648, 7.048, 6.764], [1.409, 3.101, 6.923], [4.19, 6.081, 12.593], [6.904, 7.275, 5.712], [3.141, 1.492, 12.198], [0.24, 9.382, 12.393], [8.52, 2.298, 8.385], [4.644, 2.104, 12.436], [6.17, 0.17, 12.379], [2.857, 6.079, 8.23], [2.786, 10.427, 12.53], [2.553, 6.264, 12.406], [6.178, 1.734, 12.047], [9.487, 7.182, 11.478], [1.958, 8.976, 10.45], [10.346, 3.455, 6.665], [1.143, 9.414, 5.976], [2.179, 2.446, 13.095], [9.564, 8.801, 11.423], [4.306, 6.373, 6.108], [8.108, 4.556, 7.164], [7.948, 8.412, 7.797], [8.141, 2.042, 5.912], [8.08, 9.228, 11.827], [7.688, 2.609, 9.731], [8.732, 4.834, 12.031], [2.234, 6.187, 10.808], [5.281, 6.781, 11.59], [8.178, 8.204, 6.176], [6.524, 9.419, 11.448], [1.36, 10.481, 8.381], [1.685, 6.778, 5.982], [2.819, 1.69, 10.604], [6.421, 9.461, 9.814], [2.235, 7.794, 12.851], [8.206, 0.493, 6.466], [6.148, 6.028, 7.913], [8.767, 3.256, 12.277], [6.993, 0.261, 7.561], [1.684, 5.078, 13.122], [1.842, 9.173, 12.079], [1.627, 2.932, 8.51], [8.802, 3.104, 6.989], [9.937, 9.337, 9.933], [5.395, 8.51, 7.494], [6.852, 3.969, 9.415], [8.907, 2.603, 10.802], [4.706, 6.509, 10.094], [9.749, 0.4, 6.98], [2.838, 5.842, 6.636], [2.266, 3.071, 9.97], [8.346, 6.09, 11.131], [6.817, 6.327, 11.604], [6.639, 9.308, 8.229], [1.596, 1.596, 6.29], [1.136, 3.599, 12.63], [2.412, 4.269, 6.35], [5.403, 8.355, 11.924], [6.51, 1.747, 10.436], [9.667, 7.594, 5.986], [8.064, 9.692, 5.471], [3.34, 5.733, 9.716], [0.899, 9.18, 9.231], [7.376, 5.182, 8.481], [8.374, 5.972, 9.496], [10.149, 3.106, 13.128], [3.504, 4.124, 9.854], [4.542, 6.56, 25.718], [4.212, 8.309, 27.529], [3.063, 10.06, 27.103], [7.02, 4.81, 27.482], [8.561, 4.664, 23.46], [9.465, 8.313, 27.526], [7.063, 10.063, 25.523], [5.12, 9.889, 22.396], [0.399, 1.31, 25.996], [5.95, 6.624, 22.03], [5.656, 4.809, 26.004], [0.58, 8.272, 23.853], [3.066, 3.059, 27.1], [1.768, 4.815, 27.479], [9.797, 8.628, 19.919], [7.069, 6.554, 25.521], [3.789, 1.328, 20.187], [7.137, 10.102, 23.346], [4.539, 3.06, 25.71], [4.538, 10.063, 25.718], [9.79, 6.563, 25.713], [1.767, 1.31, 27.469], [9.464, 4.815, 27.529], [1.969, 9.968, 23.397], [0.502, 2.985, 21.992], [8.319, 6.56, 27.106], [5.654, 1.312, 26.007], [9.462, 1.306, 27.524], [8.318, 3.061, 27.111], [10.24, 1.028, 20.003], [1.814, 3.064, 25.516], [1.878, 2.944, 23.384], [4.668, 4.981, 21.574], [7.069, 3.06, 25.524], [8.353, 1.283, 23.656], [9.79, 3.064, 25.72], [0.53, 10.053, 22.0], [9.778, 1.255, 22.191], [9.784, 10.06, 25.708], [7.023, 8.31, 27.474], [9.621, 4.565, 21.619], [1.814, 10.057, 25.516], [1.818, 6.56, 25.516], [7.222, 3.099, 23.349], [7.398, 6.453, 23.431], [4.208, 1.314, 27.528], [2.428, 7.445, 20.182], [3.066, 6.559, 27.104], [3.481, 3.465, 22.325], [4.687, 1.608, 21.994], [1.842, 6.691, 23.393], [3.708, 6.284, 22.879], [1.025, 4.871, 23.754], [5.94, 8.197, 23.88], [0.405, 4.814, 26.002], [6.454, 0.826, 20.999], [1.771, 8.312, 27.473], [8.195, 10.45, 18.8], [3.388, 8.425, 24.017], [8.317, 10.059, 27.105], [7.02, 1.314, 27.484], [9.733, 8.352, 22.103], [3.048, 1.128, 23.134], [4.21, 4.806, 27.523], [0.403, 8.314, 25.998], [5.652, 8.311, 26.004], [2.675, 8.66, 21.9], [4.33, 5.894, 16.29], [6.013, 4.794, 23.891], [8.343, 8.357, 23.61], [1.765, 9.552, 19.46], [8.531, 10.066, 21.816], [6.838, 10.079, 19.765], [9.098, 7.648, 16.702], [4.462, 7.919, 20.738], [8.534, 2.885, 21.659], [4.286, 2.787, 17.802], [4.431, 7.483, 16.788], [2.156, 4.6, 17.577], [8.395, 4.938, 19.897], [1.033, 6.894, 18.667], [7.756, 9.542, 15.257], [3.54, 7.667, 18.25], [7.682, 7.984, 15.867], [5.519, 10.043, 18.724], [9.99, 4.969, 17.28], [0.62, 1.265, 23.887], [7.008, 8.494, 20.335], [3.399, 0.222, 17.433], [10.462, 10.121, 17.56], [7.162, 5.153, 17.361], [0.78, 5.181, 18.33], [7.063, 4.43, 18.879], [3.171, 5.659, 20.392], [8.862, 6.517, 21.913], [6.208, 7.874, 17.025], [7.084, 2.763, 18.7], [3.789, 8.426, 15.571], [5.584, 4.972, 19.637], [3.314, 1.568, 18.443], [1.702, 2.076, 18.408], [0.903, 6.887, 21.572], [0.106, 10.015, 19.218], [5.843, 1.416, 23.789], [0.43, 4.427, 19.866], [5.89, 3.264, 21.769], [4.548, 8.104, 22.506], [7.484, 6.916, 14.582]]}, "structure_after_r2SCAN": {"cell_angstrom": [10.5, 10.5, 33.0], "elements": "O Si Si O O Si Si O O Si O O O O O O Si Si O O O O O Si O O O O O Si O O Si Si Si O O O O O Si O Si O O Si O Si O O O O O O Si Si Si O Si O Si O O O O O Si Si Si O O O O O Hf O O O O O Hf O Hf O Hf O O O O Hf O O O O O Hf O Hf Hf O Hf O O Hf Hf O O O O Hf O O Hf O O Hf Hf O Hf Hf O Hf Hf O O O Hf O O O O Hf O Hf O O Hf Hf O O O O O O Tc O O O O Tc O O O O O Tc O O O O O O O Tc Tc O O O O O O Tc O O Tc O O O Tc O", "tags": "100010010110110111110011000011111010011100101100100110011100101100100111222212212121221211222221122221211212112212211212111111212112211222111111111111111111111111111111111111111111", "positions_angstrom": [[1.13, 3.63, 10.996], [0.858, 0.258, 6.858], [0.683, 7.931, 6.51], [0.767, 7.976, 8.14], [7.335, 2.626, 12.819], [5.648, 7.048, 6.764], [1.409, 3.101, 6.923], [4.18, 6.089, 12.583], [6.904, 7.275, 5.712], [3.136, 1.496, 12.187], [0.236, 9.388, 12.384], [8.52, 2.298, 8.385], [4.641, 2.102, 12.414], [6.165, 0.17, 12.402], [2.857, 6.079, 8.23], [2.783, 10.432, 12.521], [2.545, 6.27, 12.398], [6.178, 1.734, 12.047], [9.465, 7.197, 11.484], [1.958, 8.974, 10.451], [10.346, 3.455, 6.665], [1.143, 9.414, 5.976], [2.182, 2.458, 13.084], [9.559, 8.81, 11.411], [4.306, 6.373, 6.108], [8.108, 4.556, 7.164], [7.948, 8.412, 7.797], [8.141, 2.042, 5.912], [8.082, 9.277, 11.798], [7.692, 2.612, 9.731], [8.731, 4.837, 12.032], [2.227, 6.2, 10.803], [5.278, 6.785, 11.587], [8.178, 8.204, 6.176], [6.521, 9.434, 11.439], [1.36, 10.481, 8.381], [1.685, 6.778, 5.982], [2.807, 1.693, 10.599], [6.407, 9.458, 9.812], [2.229, 7.8, 12.851], [8.206, 0.493, 6.466], [6.148, 6.028, 7.913], [8.768, 3.259, 12.279], [6.993, 0.261, 7.561], [1.673, 5.088, 13.119], [1.835, 9.179, 12.074], [1.627, 2.932, 8.51], [8.802, 3.104, 6.989], [9.937, 9.341, 9.924], [5.395, 8.51, 7.494], [6.852, 3.969, 9.415], [8.91, 2.612, 10.804], [4.702, 6.521, 10.094], [9.749, 0.4, 6.98], [2.838, 5.842, 6.636], [2.261, 3.078, 9.967], [8.337, 6.093, 11.135], [6.809, 6.313, 11.623], [6.639, 9.308, 8.229], [1.596, 1.596, 6.29], [1.134, 3.607, 12.626], [2.412, 4.269, 6.35], [5.417, 8.357, 11.936], [6.525, 1.735, 10.441], [9.667, 7.594, 5.986], [8.064, 9.692, 5.471], [3.336, 5.74, 9.716], [0.899, 9.18, 9.231], [7.376, 5.182, 8.481], [8.361, 5.977, 9.504], [10.151, 3.112, 13.13], [3.499, 4.132, 9.872], [4.763, 7.496, 25.266], [4.433, 9.245, 27.076], [3.284, 10.995, 26.651], [7.242, 5.746, 27.03], [8.779, 5.634, 23.005], [9.686, 9.248, 27.074], [7.284, 10.999, 25.071], [5.024, 10.782, 22.017], [0.621, 2.246, 25.544], [6.175, 7.645, 21.544], [5.877, 5.745, 25.552], [0.789, 9.179, 23.404], [3.287, 3.995, 26.648], [1.99, 5.751, 27.027], [10.137, 9.568, 19.499], [7.29, 7.49, 25.069], [4.124, 2.201, 19.755], [7.392, 11.089, 22.853], [4.76, 3.996, 25.258], [4.759, 10.998, 25.266], [10.012, 7.499, 25.261], [1.988, 2.246, 27.017], [9.685, 5.751, 27.077], [2.237, 10.865, 22.972], [0.775, 3.951, 21.537], [8.54, 7.496, 26.654], [5.875, 2.248, 25.555], [9.683, 2.241, 27.072], [8.539, 3.997, 26.659], [10.754, 1.97, 19.611], [2.035, 4.0, 25.064], [2.101, 3.892, 22.959], [5.007, 5.86, 21.281], [7.291, 3.996, 25.072], [8.611, 2.198, 23.184], [10.011, 4.0, 25.268], [0.821, 10.955, 21.566], [10.082, 2.204, 21.716], [10.005, 10.996, 25.256], [7.244, 9.245, 27.022], [9.913, 5.575, 21.188], [2.035, 10.993, 25.063], [2.039, 7.495, 25.064], [7.508, 4.018, 22.884], [7.619, 7.436, 22.977], [4.43, 2.25, 27.076], [2.614, 8.198, 19.728], [3.287, 7.495, 26.652], [3.764, 4.384, 21.98], [4.878, 2.542, 21.597], [2.094, 7.636, 22.956], [4.024, 7.225, 22.546], [1.239, 5.8, 23.336], [6.156, 9.17, 23.403], [0.626, 5.75, 25.549], [6.688, 1.527, 20.91], [1.992, 9.248, 27.021], [8.64, 11.68, 18.609], [3.556, 9.329, 23.633], [8.538, 10.995, 26.653], [7.241, 2.25, 27.031], [9.985, 9.268, 21.668], [3.235, 2.071, 22.709], [4.432, 5.741, 27.071], [0.625, 9.249, 25.546], [5.873, 9.247, 25.552], [2.769, 9.286, 21.54], [4.545, 6.824, 15.661], [6.209, 5.745, 23.349], [8.572, 9.331, 23.155], [2.165, 10.361, 19.067], [8.822, 10.985, 21.326], [7.23, 11.142, 19.379], [8.98, 8.696, 16.771], [4.619, 8.919, 20.277], [8.834, 3.84, 21.23], [4.665, 3.479, 17.234], [4.433, 8.386, 16.236], [2.304, 5.359, 17.045], [8.658, 5.921, 19.473], [1.255, 7.678, 18.191], [8.26, 10.49, 14.871], [3.815, 8.342, 17.843], [7.882, 9.004, 15.553], [6.008, 11.448, 18.27], [10.134, 5.815, 16.747], [0.838, 2.208, 23.431], [7.304, 9.475, 19.596], [3.782, 0.874, 17.03], [10.827, 11.014, 17.19], [7.321, 6.267, 17.021], [0.937, 5.98, 17.788], [7.298, 5.429, 18.48], [3.437, 6.52, 20.121], [9.018, 7.492, 21.458], [6.121, 9.114, 16.226], [7.35, 3.779, 18.193], [3.416, 9.223, 15.232], [5.839, 5.884, 19.317], [3.727, 2.287, 17.957], [2.124, 2.807, 17.902], [1.038, 7.599, 21.135], [0.528, 10.924, 18.839], [6.076, 2.32, 23.36], [0.62, 5.225, 19.324], [6.17, 4.123, 21.323], [4.743, 9.006, 22.044], [7.992, 7.827, 14.37]]}, "run_times": ["melt and quench of 2 cells with the learned potential PET-MAD, 64 runs (180 atoms): 2,883 to 8,793 s each on 4 vCPUs (AMD EPYC, Intel Xeon).", "r²SCAN relaxation, 114 runs (180 atoms): 167 to 1,161 s each on 16 vCPUs (AMD EPYC, Intel Xeon).", "HSE06 single point, 4 runs (180 atoms): 916 to 1,909 s each on 16 vCPUs (AMD EPYC, Intel Xeon).", "r²SCAN relaxation (180 atoms): 895 s on 16 vCPUs (AMD EPYC)."]}